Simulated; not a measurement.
{"formula": "WO3", "space_group": "P2_12_12_1", "property": "piezoelectric response", "method": {"name": "r²SCAN, from the Berry phases and stresses of strained cells, the Born charges and the vibrations at Γ, at 0 K", "program": "dft", "known_error": "In our tests of r²SCAN on three crystals like wurtzite, d₃₃ was 2 to 20% from the measured one, and a soft crystal's coefficients, or those whose electrons' and atoms' parts largely cancel, can be much further off."}, "notes": ["The coefficients are the independent ones of one domain, in Voigt's notation, with x along a and y in the plane of a and b. e is for a held strain, and d for a free crystal.", "The values leave out spin–orbit coupling.", "The remaining notes are on the crystal's structure and ground state.", "The gap in r²SCAN is typically 20 to 30% too narrow, by our tests."], "structure": {"cell": {"a": 5.196, "b": 5.287, "c": 7.736}, "sites": [["W", "4a", 0.2348, 0.0028, 0.0361], ["O", "4a", 0.0364, 0.2873, 0.0329], ["O", "4a", 0.0306, 0.2789, 0.467], ["O", "4a", 0.1845, 0.0078, 0.7559]], "relaxed_in": "r²SCAN", "starting_structure": "a calculated one from the Alexandria database"}, "values": {"largest_longitudinal_e_C_per_m2": 0.07, "largest_longitudinal_d_pC_per_N": 0.8, "largest_shear_d_pC_per_N": 5.7, "size_of_hydrostatic_d_pC_per_N": 0.0, "largest_longitudinal_g_mV_m_per_N": 2.9, "largest_thickness_coupling_k2_percent": 0.0, "largest_shear_thickness_coupling_k2_percent": 0.4, "largest_clamped_film_e31f_C_per_m2": 0.33, "largest_harvesting_figure_GPa": 0.3, "e_C_per_m2": {"e14": 0.33, "e25": -0.2, "e36": 0.06}, "d_pC_per_N": {"d14": 5.7, "d25": -3.2, "d36": 1.5}, "elastic_constants_GPa": {"C11": 84.7, "C12": -7.0, "C13": 3.5, "C22": 152, "C23": 45.6, "C33": 92.1, "C44": 57.2, "C55": 63.4, "C66": 41.9}}, "ground_state": {"method": "r²SCAN", "program": "dft", "energy_above_hull_meV_per_atom": 0, "magnetic_order": "none"}, "notes_on_the_results": {"notes": ["The longitudinal e is largest in size along (x, y, z) = (0.58, 0.58, 0.58), at +0.07 C/m². Of that, +0.01 comes from the electrons with the atoms held, and +0.06 from the atoms' shifts, to which the vibration at 267 cm⁻¹ (69% O and 31% W, by kinetic energy) gives +0.24.", "A plate's most nearly longitudinal thickness vibration has a coupling k² of under 0.1%, however the plate is cut. A shear thickness vibration's k² is up to 0.4%, with the normal along (x, y, z) = (0.62, 0.00, 0.79). Its motion is along (x, y, z) = (0.00, 1.00, 0.00), with an e of 0.19 C/m² in size and a stiffness at zero field of 51.3 GPa. The static permittivity along that normal is 20.1.", "In a film that its substrate holds in the plane, the transverse coefficient e₃₁,f, which is the charge on its faces for a stretch in the plane, is up to 0.33 C/m² in size, with the film's normal along (x, y, z) = (0.94, 0.30, 0.18). With that normal, e₃₁,f is −0.33 C/m² for a stretch along (x, y, z) = (−0.10, 0.72, −0.69), against +0.27 for one across that. Of the −0.33, +0.05 comes from the electrons with the atoms held, and −0.38 from the atoms' shifts, to which the vibration at 128 cm⁻¹ (90% O, by kinetic energy) gives −0.50. The harvesting figure e₃₁,f²/ε is up to 0.3 GPa, with the normal along (x, y, z) = (0.96, 0.23, 0.19), where the film's relative permittivity is 36.1.", "In size, the largest longitudinal d is 0.8 pC/N, along (x, y, z) = (0.58, 0.58, 0.58). The largest voltage coefficient g of a plate with electrodes on its faces, which is d over the free crystal's permittivity, both along its normal, is 2.9 mV m/N, along (x, y, z) = (0.51, 0.43, 0.75). The largest shear coefficient of any cut is 5.7 pC/N in size, with the field along a, and the shear in the plane normal to the field. The crystal isn't polar, so an equal pressure on all sides gives no polarisation."]}, "run_times": {"this_property": ["r²SCAN DFPT Γ-point phonons, permittivity and Born charges with their ground state (16 atoms, 72 k-points, further k-points of its own for the field's response): 52 s on 16 vCPUs (AMD EPYC).", "r²SCAN single point with Berry-phase polarisation, 7 runs (16 atoms, 100 k-points): 36 to 56 s each on 4 vCPUs (AMD EPYC), summing to 5.4 min.", "Together these used 35 vCPU-minutes."]}}